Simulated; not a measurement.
{"formula": "LaRh4Sn", "space_group": "F-43m", "property": "optical response and colour of a metal", "method": {"name": "r²SCAN", "program": "dft", "known_error": "In our tests on 21 metals, its reflectance near 633 nm missed the measured one by 4 percentage points in the median, but by 19 to 28 in copper, TiN and AuAl₂, and in an earlier test by 38 in VN."}, "notes": ["The spectrum is that of independent particles, without local fields or spin–orbit coupling. The free electrons' damping isn't calculated, but taken as 0.1 eV. The transitions between bands are smeared by 0.1 eV, and their lifetimes, which would smooth peaks and dips, are left out.", "A reflectance is a flat surface's at normal incidence, and the colour is that of its mirror reflection in daylight. They and ε are means over polarisations. The film is free-standing and has that mean ε, and the sunlight is AM1.5G. The sphere is far smaller than the wavelength, and a value for a range is a mean over photon energy.", "r²SCAN misplaces the f levels of La, so the transitions from or to them are unreliable.", "The lowest plasmon is taken as the first energy at which ε₁ rises through zero with an ε₂ under 2, or under 5 if that zero is sharp. The strongest peak of energy loss can lie far higher. Over 8 eV ε₁ often grazes zero, so the plasmon can be many eV wide, and another zero could have counted. Its energy hasn't been tested against measurement."], "values": {"unscreened_plasma_energy_of_free_electrons_eV": 3.35, "lowest_plasmon_eV": 10.37, "interband_onset_eV": null, "reflectance_percent": {"450 nm": 58, "550 nm": 66, "633 nm": 73, "650 nm": 72}, "permittivity_at_633_nm": {"ε1": -19, "ε2": 29}, "interband_ε2": {"0.5 eV": 114, "0.75 eV": 58, "1 eV": 55, "1.25 eV": 42, "1.5 eV": 49, "2 eV": 26, "3 eV": 11, "5 eV": 11}, "plasmonic_quality_−ε1/ε2_at_633_nm": 0.66, "colour_CIELAB": {"L*": 85, "a*": 2, "b*": 8, "C*": 9}, "sunlight_absorbed_by_an_opaque_piece_percent": 34, "daylight_through_a_10_nm_film_percent": 20, "absorption_of_a_small_sphere_in_water_um2_per_um3": {"400 to 700 nm": 16, "700 to 1350 nm": 3.0}, "mean_interband_ε2_from_800_to_2500_nm": 58}, "structure": {"cell": {"a": 7.54}, "sites": [["La", "4a", 0, 0, 0], ["Rh", "16e", 0.6235, 0.6235, 0.6235], ["Sn", "4c", 0.25, 0.25, 0.25]], "relaxed_in": "r²SCAN", "starting_structure": "a calculated one from the Alexandria database"}, "ground_state": {"method": "r²SCAN", "program": "dft", "energy_above_hull_meV_per_atom": 137, "magnetic_order": "none"}, "notes_on_the_results": {"notes": ["The mean ε₁ first rises through zero at 0.83 eV, but with an ε₂ of 60 that is too damped to count as a plasmon. The lowest zero that is sharp, or has little loss, is the plasmon at 10.37 eV.", "Up to 8 eV, the mean ε₂ of the transitions between bands has a local peak of 15 at 3.8 eV. It is already over 1 at 0.3 eV, the lowest energy that is looked at, so no onset is given. A clear window, in which it stays under 1 just above the plasmon, is looked for only where the plasmon lies under 5 eV.", "Between 0.5 and 5 eV, a small sphere of it in water absorbs with its most prominent peak at 3.32 eV, where its cross-section for each volume is 31 μm² per μm³ and ε is −0.94 + 11i. By 5 eV that cross-section has risen further, to 49. The sphere's plasmon needs ε₁ near −3.5 and a small ε₂."]}, "run_times": {"this_property": ["r²SCAN single point with independent-particle optics (6 atoms, 8×8×8 k-mesh, 112 bands, k·p interpolation between the k-points): 80 s on 4 vCPUs (Intel Xeon)."]}}